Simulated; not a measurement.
{"formula": "Tl2TcI4Br2", "space_group": "C2/m", "property": "refractive index and optical absorption", "method": {"name": "r²SCAN+rVV10 by independent particles, moved to HSE06's gap, without excitons, local fields, phonons or spin–orbit coupling", "program": "dft", "known_error": "We have no test on magnets, and in our tests on 54 other crystals with direct gaps over 1.2 eV, it missed the refractive index measured below the gap by 3% on average."}, "notes": ["In a magnet one shift for all transitions is crude, and those within an ion's own shell, which colour many such crystals, are missing. With Tl, spin–orbit coupling could lower the edge by anything from almost nothing to about 1.2 eV, and no value from this spectrum is corrected for that. If p, d or f levels of Tl and I form a band edge, spin–orbit coupling mixes them, which can brighten a weak or forbidden transition, though not one that parity forbids, and can shrink the spread between polarisations.", "Spin–orbit coupling, which is left out, may change the gap and this spectrum.", "The onsets share the error of HSE06's gap. In our one test on a magnet of a 4d or 5d metal HSE06's gap was about 2 eV wider than the measured one, and in 44 magnetic insulators of 3d metals it missed by 0.7 eV on average.", "The remaining notes are on the crystal's structure and ground state.", "Without a U, the gap in r²SCAN+rVV10 of a compound with moments on an open d shell can be several times too narrow.", "With spin–orbit coupling a gap in r²SCAN+rVV10 is usually too narrow, so it needn't be nearer the real one than the gap without.", "r²SCAN+rVV10 can choose the wrong magnetic order, or give one to a crystal that really has none."], "values": {"refractive_index_at_long_wavelengths": 2.57, "electronic_permittivity": 6.61, "refractive_index_at_589_nm": 3.26, "refractive_index_at_589_nm_by_polarisation": {"at 61° from a": 2.98, "at 22° from c": 3.36, "along b": 3.43}, "birefringence_at_long_wavelengths": 0.135, "birefringence_at_589_nm": 0.454, "abbe_number": null, "onset_of_direct_absorption_at_1_per_μm_eV": 2.01, "onset_above_band_gap_eV": 0.32, "onset_of_direct_absorption_at_10_per_μm_eV": 2.21, "direct_absorption_at_589_nm_per_μm": 4.2, "efficiency_of_an_ideal_solar_cell_0.5_μm_thick_by_direct_absorption_percent": 21.1}, "structure": {"cell": {"a": 12.617, "b": 7.814, "c": 7.967, "beta": 128.19}, "sites": [["Tl", "4i", 0.2493, 0, 0.7193], ["Tc", "2a", 0, 0, 0], ["I", "8j", 0.0337, 0.2455, 0.793], ["Br", "4i", 0.2487, 0, 0.2998]], "relaxed_in": "r²SCAN+rVV10", "starting_structure": "a calculated one from the Alexandria database"}, "ground_state": {"method": "r²SCAN+rVV10", "program": "dft", "energy_above_hull_meV_per_atom": 0, "magnetic_order": "antiferromagnetic"}, "notes_on_the_results": {"notes": ["Every transition is moved up by 0.63 eV, which makes the least direct gap 1.68 eV, as in HSE06. That is also its band gap.", "The transition across r²SCAN+rVV10's least direct gap is forbidden or nearly so: its Kane energy 2|p|²/m is under 0.01 eV. The first transition at that point whose mean Kane energy is 1 eV or more lies 2.20 eV higher.", "Direct absorption that is under 1 per μm, but can still matter in a thick piece, begins at the least direct gap of 1.68 eV.", "Some polarisation reaches 1 per μm at 1.87 eV, and at 2.21 eV all of them do, a spread of 0.34 eV. The first polarisation lies along b and the last at 52° from a, 90° apart.", "Up to 9 eV, the mean ε₂, smoothed by 0.1 eV, has peaks of 7.1 at 2.5 eV and 8.5 at 5.3 eV.", "Light of 589 nm lies above the direct gap, so the index there is the real part of a complex one, which we haven't tested and which can change fast with the wavelength. The mean index doesn't rise from 656 nm to 486, where it is 2.98 and 2.86, so it has no Abbe number.", "Sunlight (AM1.5G) offers 22.9 mA/cm² above the band gap of 1.68 eV, of which a film 500 nm thick on a mirror, with no reflection at its front, absorbs 16.6. With only the radiative loss of a perfect absorber with that gap, a film's efficiency would be 21.1%."]}, "run_times": {"this_property": ["HSE06 single point with band energies (18 atoms, 12 k-points, bands at 6 k-points, spin-polarised): 64 s on 16 vCPUs (AMD EPYC).", "r²SCAN+rVV10 single point with independent-particle optics (18 atoms, 64 k-points, 239 bands, k·p interpolation between the k-points, spin-polarised): 3.6 min on 16 vCPUs (Intel Xeon).", "r²SCAN+rVV10 single point with independent-particle optics (18 atoms, 64 k-points, 1 k-point for the optics, 40 empty bands, spin-polarised): 1.8 min on 16 vCPUs (Intel Xeon).", "Together these used 1.7 vCPU-hours."]}}